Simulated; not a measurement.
{"formula": "Pb2GdSbO6", "space_group": "C2/m", "property": "Bader charges", "method": {"name": "r²SCAN, with Bader's analysis of the density", "program": "our DFT code", "known_error": "In our tests on over 100 crystals, our DFT code's and VASP's mean charges of an element differed by 0.01 e in the median, and by about 0.3 e at most, in perchlorates, where our DFT code's match a calculation with all the electrons."}, "notes": ["A Bader charge is not an oxidation state: in a salt it's usually smaller, and in an alloy it also counts how the atoms share the space.", "Our own script averages the atoms' charges, and gives any maximum of the density on a bond between two like atoms of a non-metal or metalloid to those atoms.", "The values leave out spin–orbit coupling.", "The remaining notes are on the crystal's structure and ground state.", "The gap in r²SCAN is typically 20 to 30% too narrow, by our tests.", "With spin–orbit coupling a gap in r²SCAN is usually too narrow, so it needn't be nearer the real one than the gap without.", "r²SCAN can choose the wrong magnetic order, or give one to a crystal that really has none."], "caution": "The crystal's structure or ground state is in some doubt; see the notes after the results.", "values": {"mean_charges_e": {"Pb": 1.38, "Gd": 2.17, "Sb": 3.05, "O": -1.33}, "mean_basin_volumes_Å3": {"Pb": 21.1, "Gd": 14.0, "Sb": 8.8, "O": 13.6}}, "structure": {"cell": {"a": 10.056, "b": 5.879, "c": 6.018, "beta": 124.6}, "sites": [["Pb", "4i", 0.244, 0, 0.7166], ["Gd", "2a", 0, 0, 0], ["Sb", "2d", 0, 0.5, 0.5], ["O", "4i", 0.2699, 0, 0.194], ["O", "8j", 0.052, 0.2613, 0.3229]], "relaxed_in": "r²SCAN", "starting_structure": "a calculated one, made by putting other elements into a structure from the Materials Project or the Crystallography Open Database and relaxing it with the learned potential PET-OMat"}, "ground_state": {"method": "r²SCAN", "program": "our DFT code", "energy_above_hull_meV_per_atom": 40, "magnetic_order": "ferromagnetic", "kind_of_order_is_decided_in_this_method": false}, "notes_on_the_results": {"notes": ["The remaining notes are on the crystal's structure and ground state.", "Another structure of this formula, one built by analogy with a form of Pb₂TmSbO₆, in space group C2/c, lies 12 meV per atom below the crystal.", "The magnetic order is undecided, since the lowest states are too close to rank with confidence."]}, "run_times": {"this_property": ["Our DFT code, r²SCAN single point with Bader charges (10 atoms, 288 k-points, spin-polarised): 46 s on 16 vCPUs (Intel Xeon)."]}}